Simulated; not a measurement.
{"formula": "K2BO2(OH)", "space_group": "Pnma", "property": "relaxed structure and formation energy", "method": {"name": "r²SCAN", "program": "dft", "known_error": "On oxides and halides in our tests, it missed measured formation enthalpies by 0.07 eV per atom and volumes by 1% on average. Its competing phases and elements may have used any of our builds. Put on one zero, their energies agreed within 0.13 meV per atom in nine of ten, but about one magnetic run in fifty ended in another state."}, "notes": ["A learned potential took the relaxation's first steps, and DFT finished it. No distortion of lower symmetry was looked for, except any that an order of spins or orbitals brings, so the crystal may be unstable against one.", "The hull is built from a list of measured and predicted phases of these elements, in the same method. Most of those were relaxed by a learned potential and then loosely by DFT, which in a few left the potential's cell as it was.", "A label such as K1 counts that element's sites, in the structure's order.", "The formation energy is relative to bcc K, H₂ molecules, α-rhombohedral B and O₂ molecules.", "Our list of phases has no other structure of this formula, so none was compared.", "The gap in r²SCAN is typically 20 to 30% too narrow, by our tests."], "values": {"formation_energy_eV_per_atom": -2.038, "energy_above_hull_meV_per_atom": 0, "cohesive_energy_eV_per_atom": 4.72, "band_gap_eV": 4.19, "gap_is_direct": true, "least_direct_gap_eV": 4.19, "density_g_per_cm3": 2.31, "volume_Å3_per_atom": 14.18, "magnetic_order": "none", "dimensions_of_bonding": 3, "is_polar": false, "nearest_neighbours_Å": {"H–O": 1.01, "B–O": 1.35, "K–O": 2.59}, "neighbours": {"K1": "7 O (5 at 2.59 to 2.76 and 2 at 3.11 Å)", "K2": "6 O at 2.74 to 2.94 Å [distorted KO₆ trigonal prism; 2 more O at 3.45 Å]", "H": "1 O at 1.01 Å, facing 1 O at 1.66 Å (O–H···O 180°)", "B": "3 O (2 at 1.35 and 1 at 1.46 Å)", "O1": "1 H at 1.01 Å, 1 B at 1.46 Å and 5 K (1 at 2.81, 2 at 2.94 and 2 at 3.11 Å)", "O2": "1 B at 1.35 Å and 5 K (1 at 2.59, 2 at 2.76 and 2 at 2.80 Å)", "O3": "1 B at 1.35 Å and 3 K (2 at 2.62 and 1 at 2.74 Å)"}, "shortest_distances_of_other_pairs_Å": {"K–B": 3.18, "K–K": 3.39}, "lowest_mixture_of_other_formulas": [{"formula": "KBO2", "space_group": "R-3c", "share_of_atoms": 0.571, "formation_energy_eV_per_atom": -2.467, "structure_is_from": "the Materials Project"}, {"formula": "KOH", "space_group": "P2_1/c", "share_of_atoms": 0.429, "formation_energy_eV_per_atom": -1.441, "structure_is_from": "the Materials Project"}], "energy_above_that_mixture_meV_per_atom": -11}, "structure": {"cell": {"a": 9.178, "b": 4.097, "c": 10.561}, "sites": [["K", "4c", 0.0643, 0.25, 0.1148], ["K", "4c", 0.1678, 0.25, 0.4428], ["H", "4c", 0.4267, 0.25, 0.7715], ["B", "4c", 0.1505, 0.25, 0.7509], ["O", "4c", 0.0175, 0.25, 0.675], ["O", "4c", 0.1379, 0.25, 0.8784], ["O", "4c", 0.2764, 0.25, 0.6841]], "relaxed_in": "r²SCAN", "before_relaxation": {"source": "a guess, made by putting other elements into another crystal's structure, and relaxing or resizing it with learned potentials", "space_group": "Pnma", "cell": {"a": 9.138, "b": 4.099, "c": 10.586}, "sites": [["K", "4c", 0.065, 0.25, 0.1153], ["K", "4c", 0.1668, 0.25, 0.4442], ["H", "4c", 0.4233, 0.25, 0.7703], ["B", "4c", 0.1488, 0.25, 0.7518], ["O", "4c", 0.0153, 0.25, 0.6762], ["O", "4c", 0.137, 0.25, 0.8791], ["O", "4c", 0.2755, 0.25, 0.6851]]}}, "notes_on_the_results": {"notes": ["The relaxed crystal is itself among the listed phases, one built by analogy with a form of Na₂HBO₃.", "No moments survive from a start with parallel spins.", "The band gap is direct, at Γ."]}, "run_times": {"relaxation_and_ground_state": ["The learned potential PET-MAD, first guess at the structure, which DFT may not use (28 atoms): 11 s on 4 vCPUs (Intel Xeon).", "r²SCAN single point (28 atoms, 24 k-points, spin-polarised): 18 s on 4 vCPUs (AMD EPYC).", "r²SCAN single point (28 atoms, 96 k-points): 10 s on 16 vCPUs (AMD EPYC).", "r²SCAN relaxation (28 atoms, 24 k-points, 6 steps): 11 s on 16 vCPUs (AMD EPYC).", "r²SCAN single point with band energies (28 atoms, 24 k-points, bands at 52 k-points): 10 s on 16 vCPUs (AMD EPYC).", "r²SCAN single point with band energies (28 atoms, 24 k-points, bands at 4 k-points): 16 s on 4 vCPUs (AMD EPYC).", "Together these used 11 vCPU-minutes."]}}